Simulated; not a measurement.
{"formula": "BaYCuTe2Se", "space_group": "Cmcm", "property": "point defect", "of": {"defect": "Zr on Y's site"}, "method": {"name": "HSE06 supercell at one k-point, with the atoms held where r²SCAN+rVV10 left them after a search in PBEsol, and corrected for its size", "program": "VASP 6.6.1, with our DFT code for the band gap and the permittivities, our DFT code for the step to the valence-band top, and pydefect 0.10.1 for the correction", "known_error": "Twenty donors' levels were 0.13 eV from measured ones on average, but the eight deeper than 0.1 eV were 0.3 off and the worst 1.2. Any check of this hybrid's levels against measurement, here or in the notes, used r²SCAN's step from the supercell's highest filled level to the valence-band top. None was repeated with the hybrid's own step, which is used here. That step is calculated in our DFT code, and is taken to be the same in VASP."}, "notes": ["Charges from +1 to −1 were calculated, in a supercell of 48 atoms whose images lie 9.8 Å apart. There, at one mean-value k-point, away from Γ, VASP relaxed ten defect structures with PBEsol, and then, with r²SCAN+rVV10, the best at each charge that the defect held. A relaxation stops, often at its first step in the second functional, once it is predicted to gain under 4 meV more in the first or 8 meV in the second, and that gain is counted. One that runs out of steps may have up to 50 meV left. The size correction (after Kumagai and Oba) uses a static permittivity of 13.5 to 15.3 by axis.", "Only the nearest neighbours are listed, so longer bonds may be left out.", "The remaining notes are on the crystal's structure and ground state.", "r²SCAN+rVV10 puts Cu's and Ag's filled d levels too high, so such a compound's gap is typically 0.6 to 1.1 eV too narrow, and can close.", "With spin–orbit coupling a gap in r²SCAN+rVV10 is usually too narrow, so it needn't be nearer the real one than the gap without."], "caution": "Some of these results are doubtful; see the notes after them.", "structure": {"cell": {"a": 4.327, "b": 14.663, "c": 10.849}, "sites": [["Ba", "4c", 0, 0.2693, 0.25], ["Y", "4a", 0, 0, 0], ["Cu", "4c", 0, 0.5293, 0.25], ["Te", "8f", 0, 0.3595, 0.5609], ["Se", "4c", 0, 0.9383, 0.25]], "relaxed_in": "r²SCAN+rVV10", "starting_structure": "a calculated one from the Open Quantum Materials Database"}, "values": {"host_band_gap_eV": 1.27, "stable_charges": [1, 0], "further_charges_may_be_stable": true, "transition_levels": [{"charges": "+1/0", "above_valence_band_eV": 0.94, "below_conduction_band_eV": 0.33}]}, "ground_state": {"method": "r²SCAN+rVV10", "program": "our DFT code", "energy_above_hull_meV_per_atom": 0, "magnetic_order": "none"}, "notes_on_the_results": {"notes": ["VASP then ran HSE06 on four of the defect's structures and on the perfect cell, with the atoms held. Those are the states that were stable in r²SCAN or might become so, with any other spin that lay lowest in PBEsol but that neither of the two could hold, and the hybrid hasn't tested any other charge. The valence-band top is the perfect cell's highest level, moved by HSE06's own step from its k-point to the true top, and the gap of 1.3 eV is HSE06's by our DFT code. These values leave out spin–orbit coupling, which narrows the ground state's gap by 0.14 eV. The step from the perfect cell's highest filled level to the valence-band top is 0.35 eV, by two HSE06 runs in our DFT code on r²SCAN+rVV10's structures: the perfect supercell at its one k-point, and the crystal's own cell on a k-mesh. Having only one k-point shifts that level, usually downwards through the exact exchange, and counting the step from it cancels that error.", "As the Fermi level rises through the gap, the defect's charge goes from +1 to 0. (+1/0) lies 0.94 eV above the valence-band top and 0.33 eV below the conduction-band bottom. No negative state was found to be stable in the gap (but no starting structure put a second electron into the first one's distortion).", "Counting from the valence-band top, the study from r²SCAN+rVV10's energies, in the same gap, has (+1/0) at 0.97 eV. That study's energy at a charge of 0 isn't plain r²SCAN's, whose self-interaction tends to spread a carrier. The trapped electron's energy is taken from its orbital, as calculated in the same structure without that carrier.", "At a charge of +1, it has 2 Se at 2.76 Å and 4 Te at 2.94 to 2.98 Å, where Y had 2 Se at 2.86 Å and 4 Te at 3.06 Å. At a charge of 0, with one unpaired electron and 81% of the atoms' spin on one Zr, it has 2 Se at 2.77 Å and 4 Te at 2.99 Å, where Y had 2 Se at 2.86 Å and 4 Te at 3.06 Å.", "With self-interaction taken out, the study in r²SCAN traps an electron 0.30 eV from the conduction-band bottom, at a charge of 0. Methods can differ by half an eV or more on such a carrier, even on one structure.", "Where Zr has a partly filled d or f shell, its levels are less sure, since its structures and spins come from semilocal functionals, and a hybrid too can misplace such a shell. At a charge of −1 the extra electrons spread widely from each of the search's usual starting structures that settled in PBEsol, whose conduction band lies too low. So four distorted starting structures were relaxed again at a k-point where that band lies 0.52 eV higher. None gave a settled structure with those electrons localised in the gap. A DX centre isn't ruled out."]}, "run_times": {"this_property": ["Our DFT code, r²SCAN single point, 2 runs (12 atoms): 13 s (48 k-points) and 18 s (120 k-points) on 4 vCPUs (AMD EPYC).", "Our DFT code, r²SCAN single point with band energies (12 atoms, 80 k-points, bands at 71 k-points): 13 s on 16 vCPUs (AMD EPYC).", "Our DFT code, r²SCAN single point with band energies (12 atoms, 80 k-points, bands at 15 k-points): 19 s on 4 vCPUs (AMD EPYC).", "Our DFT code, HSE06 single point with band energies (12 atoms, 60 k-points, bands at 2 k-points): 3.5 min on 16 vCPUs (Intel Xeon).", "Our DFT code, HSE06 single point (12 atoms, 60 k-points): 2.0 min on 16 vCPUs (Intel Xeon).", "Our DFT code, r²SCAN single point with band energies (12 atoms, 81 k-points, bands at 4 k-points): 17 s on 4 vCPUs (Intel Xeon).", "Our DFT code, r²SCAN DFPT Γ-point phonons, permittivity and Born charges with their ground state (12 atoms, 80 k-points, 240-point k-mesh for the density and further k-points of its own for the field's response): 2.9 min on 16 vCPUs (Intel Xeon).", "pydefect, finite-size charge corrections, 16 runs: 2 to 3 s each on 4 vCPUs (AMD EPYC), summing to 40 s.", "Our DFT code, HSE06 single point of the perfect supercell for the step to the valence-band top (48 atoms, 1 k-point): 64 s on 16 vCPUs (Intel Xeon).", "Our DFT code, HSE06 single point with band edges for the step to the valence-band top (12 atoms, 72 k-points): 70 s on 16 vCPUs (Intel Xeon).", "Its runs, timed or not, include those on the perfect crystal, and the semilocal search for the defect's structures."]}}